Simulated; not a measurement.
{"formula": "Rb2CaHgF6", "space_group": "Fm-3m", "property": "orbital make-up of the electronic states", "method": {"name": "r²SCAN, with Löwdin's projections of the states", "program": "our DFT code", "known_error": "In our tests on 61 crystals, our DFT code and VASP agreed within 0.05 eV on a centre and 1 point on a share nine times in ten, but another choice of orbitals often changes a share by 10 to 60% of itself, and typically moves a centre by 0.1 eV, or by 0.3 for an early metal's d and 0.7 for a metal's p."}, "notes": ["Our DFT code projects the states on free atoms' orbitals, made orthogonal by Löwdin's method, and our own script averages over energy, so counts and shares are approximate.", "A shell's centre is the mean energy of the middle 80% of its filled states, over all its element's atoms, and its marks are the means around their 10% and 90% points. Its count includes its share of the bonds, so a formally empty shell has one too.", "What a shell has below the lowest energy that is counted, as in the 2s bands of N, O and F, is left out, so its count can be short.", "Energies are from the valence-band top, and states are counted down to −12 eV, or −17 for Rb 4p and Hg 5d. A shell may have gaps between its marks, so its centre is a mean and needn't be a level. Weight in a distant band can pull a mark far out, and the centre too.", "The shares of the highest filled and the lowest empty state are means over any states that are degenerate with them. Those within 0.3 eV can differ, since a flatter band nearby can outweigh that state.", "The empty d shell of Ca is projected on for the shares, and not for the counts.", "The d shell of Ca is wide enough to take in part of the neighbours' states, so its weight in the filled states can be too high.", "These states are calculated without spin–orbit coupling, which would split Hg 5d and Rb 4p.", "The remaining notes are on the crystal's structure and ground state.", "The gap of a halide in r²SCAN is typically 25 to 35% too narrow, by our tests.", "With spin–orbit coupling a gap in r²SCAN is usually too narrow, so it needn't be nearer the real one than the gap without."], "caution": "Some of these results are doubtful; see the notes after them.", "values": {"filled_shells": {"Rb 4p": {"electrons_per_atom": 6.0, "centre_eV": -8.29, "lower_mark_eV": -8.4, "upper_mark_eV": -8.2}, "Hg 5d": {"electrons_per_atom": 9.9, "centre_eV": -3.49, "lower_mark_eV": -4.7, "upper_mark_eV": -0.4}, "F 2p": {"electrons_per_atom": 5.8, "centre_eV": -1.94, "lower_mark_eV": -3.6, "upper_mark_eV": -1.0}}, "shares_within_0.3_eV_of_the_valence_band_top_percent": {"F 2p": 61, "Hg 5d": 35, "Ca 3d": 1, "the rest": 2}, "shares_within_0.3_eV_of_the_conduction_band_bottom_percent": {"F 2p": 15, "the rest": 85}, "shares_of_the_highest_filled_state_percent": {"F 2p": 65, "Hg 5d": 34, "the rest": 2}, "shares_of_the_lowest_empty_state_percent": {"F 2p": 12, "the rest": 88}}, "structure": {"cell": {"a": 8.989}, "sites": [["Rb", "8c", 0.25, 0.25, 0.25], ["Ca", "4a", 0, 0, 0], ["Hg", "4b", 0.5, 0.5, 0.5], ["F", "24e", 0.2461, 0, 0]], "relaxed_in": "r²SCAN", "starting_structure": "a calculated one from the Alexandria database"}, "ground_state": {"method": "r²SCAN", "program": "our DFT code", "energy_above_hull_meV_per_atom": 8, "magnetic_order": "none"}, "notes_on_the_results": {"notes": ["The highest energy at which Rb 4p holds most of the states is −8.15 eV, and the next band begins 3.35 eV above that.", "The rest of the states lies in shells that aren't named, such as most elements' outer s, or in no orbital, as between the atoms. At the conduction-band bottom it is so large that the named shells are a poor description. Most metals' empty p shells aren't projected on, so their neighbours' counts and shares take in part of that weight."]}, "run_times": {"this_property": ["Our DFT code, r²SCAN single point with density of states, 2 runs (10 atoms, 5×5×5 k-mesh, 11×11×11 k-mesh for the density of states): 6 s each on 16 vCPUs (Intel Xeon).", "Of these, the runs added for the analysis of the shells (methods run: r²SCAN) used 96 vCPU-seconds.", "Of these, the runs added for the analysis of the band edges (methods run: r²SCAN) used 96 vCPU-seconds.", "A calculation may also rest on runs that weren't added for it."]}}